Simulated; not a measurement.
{"formula": "In3AlSb4", "space_group": "I-42m", "property": "point defect", "of": {"defect": "C on Sb's site"}, "method": {"name": "r²SCAN+rVV10 supercell at one k-point, searched from several starting structures in PBEsol, corrected for its size, and set against HSE06's band edges", "program": "VASP 6.6.1, with our DFT code for the band edges and the permittivity, and pydefect 0.10.1 for the correction", "known_error": "Twenty-four acceptors' levels were 0.26 eV from measured ones on average, and mostly too deep; formation energies were 0.5 eV off for Schottky and Frenkel pairs, nearly all in halides, and a like calculation of neutral oxygen vacancies was 0.8 eV off."}, "notes": ["Charges from +1 to −1 were calculated, in a supercell of 48 atoms whose images lie 12.0 Å apart. There, at one mean-value k-point, away from Γ, VASP relaxed nine defect structures with PBEsol, and then, with r²SCAN+rVV10, the best at each charge that the defect held. A relaxation stops, often at its first step in the second functional, once it is predicted to gain under 4 meV more in the first or 8 meV in the second, and that gain is counted. One that runs out of steps may have up to 50 meV left. The size correction (after Kumagai and Oba) uses a static permittivity of 15.1 to 15.2 by axis.", "Only the nearest neighbours are listed, so longer bonds may be left out.", "The remaining notes are on the crystal's structure and ground state.", "Without spin–orbit coupling, a narrow gap in r²SCAN+rVV10 of a compound of Sb, Te, Hg or Tl can be too wide as well as too narrow.", "With spin–orbit coupling a gap in r²SCAN+rVV10 is usually too narrow, so it needn't be nearer the real one than the gap without."], "caution": "Some of these results are doubtful; see the notes after them.", "values": {"host_band_gap_eV": 0.83, "stable_charges": [0, -1], "transition_levels": [{"charges": "0/-1", "above_valence_band_eV": 0.02, "below_conduction_band_eV": 0.81, "kind": "shallow acceptor"}], "formation_energy_with_fermi_level_at_valence_band_top_eV": {"0": 3.05, "-1": 3.07}, "formation_energy_with_fermi_level_in_mid_gap_eV": 2.66, "growth_for_these_energies": {"favours_the_defect": "most", "chemical_potentials_from_elements_at_0_K_eV": {"C": 0.0, "Sb": -0.09}, "in_equilibrium_with": ["elemental C", "solid InSb from the Materials Project", "solid InAlSb₂ from Alexandria", "solid Al₄C₃ from the Materials Project"]}}, "structure": {"cell": {"a": 6.425, "c": 12.845}, "sites": [["In", "2a", 0, 0, 0], ["In", "4d", 0, 0.5, 0.25], ["Al", "2b", 0, 0, 0.5], ["Sb", "8i", 0.2395, 0.2395, 0.3792]], "relaxed_in": "r²SCAN+rVV10", "starting_structure": "a guess, made by putting other elements into another crystal's structure, and relaxing or resizing it with learned potentials"}, "ground_state": {"method": "r²SCAN+rVV10", "program": "our DFT code", "energy_above_hull_meV_per_atom": 1, "magnetic_order": "none"}, "notes_on_the_results": {"notes": ["Aligned by the mean electrostatic potential, HSE06's valence-band top lies 0.15 eV below r²SCAN+rVV10's, and its conduction-band bottom 0.09 eV above r²SCAN+rVV10's, whose gap is 0.59 eV with the supercell's settings. These values leave out spin–orbit coupling, which narrows the ground state's gap by 0.22 eV. Unless it is said below, a deep level stays put while those edges move, so its depth changes by that edge's shift.", "The level (0/−1) is shallow: no deeper state of its hole was found by a search that began in PBEsol, and a hydrogen-like model with a calculated band mass of 0.31 free-electron masses binds it by roughly 0.018 eV.", "At a charge of −1, it has 1 Al at 2.00 Å and 3 In at 2.28 Å, where Sb had 1 Al at 2.67 Å and 3 In at 2.82 Å.", "With the Fermi level at the valence-band top, the formation energy is 4.67 eV at a charge of +1. By these runs that charge is never stable, and in a larger cell the defect may not keep it."]}, "run_times": {"this_property": ["Our DFT code, r²SCAN single point, 2 runs (8 atoms): 7 s (32 k-points) and 11 s (147 k-points) on 4 vCPUs (AMD EPYC).", "Our DFT code, r²SCAN single point with band energies, 3 runs (8 atoms): from 11 s (5×5×5 k-mesh, bands at 3 k-points) to 20 s (5×5×5 k-mesh, bands at 61 k-points) on 4 vCPUs, summing to 48 s.", "Our DFT code, HSE06 single point with band energies (8 atoms, 75 k-points, bands at 1 k-point): 52 s on 16 vCPUs (AMD EPYC).", "Our DFT code, r²SCAN DFPT Γ-point phonons, permittivity and Born charges with their ground state (8 atoms, 147 k-points, further k-points of its own for the field's response): 71 s on 16 vCPUs (AMD EPYC).", "pydefect, finite-size charge corrections, 8 runs: 2 to 3 s each on 4 vCPUs, summing to 20 s.", "Its runs, timed or not, include those on the perfect crystal, and any on an element, but not those behind its hull of competing phases."]}}